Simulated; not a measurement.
{"formula": "LiGaUBr6", "space_group": "P-31c", "property": "refractive index and optical absorption", "method": {"name": "r²SCAN+U by independent particles, moved to HSE06's gap, without excitons, local fields, phonons or spin–orbit coupling", "program": "dft", "known_error": "We have no test on magnets, and in our tests on 54 other crystals with direct gaps over 1.2 eV, it missed the refractive index measured below the gap by 3% on average."}, "notes": ["In a magnet one shift for all transitions is crude, and those within an ion's own shell, which colour many such crystals, are missing. Its magnetic order, with its orbitals, has less symmetry than the given structure, and so adds to any difference between polarisations. Domains, or warmth, would average that part out. With uranium, spin–orbit coupling could lower the edge by anything from almost nothing to about 1.2 eV, and no value from this spectrum is corrected for that. If p, d or f levels of uranium form a band edge, spin–orbit coupling mixes them, which can brighten a weak or forbidden transition, though not one that parity forbids, and can shrink the spread between polarisations. r²SCAN+U misplaces the f levels of uranium, so the transitions from or to them are unreliable.", "Spin–orbit coupling, which is left out, splits a partly filled f shell, and may change the gap and this spectrum markedly.", "The onsets share the error of HSE06's gap. We have no test on such magnets, and in our tests on four magnetic dioxides of actinides HSE06 missed the measured gap by 0.3 eV on average.", "The remaining notes are on the crystal's structure and ground state.", "The ground state's moments on uranium are the spins alone, without the orbital moments that spin–orbit coupling brings. The real moments on uranium, and their order, may be quite different, or they may vanish.", "In our tests on UO₂, CeO₂ and CeF₃, the gap in r²SCAN+U was about 1 to 3 eV too narrow (against the measured gaps in Chen and Kaltsoyannis, J. Phys. Chem. C 126, 11426, 2022; Lukens et al., Chemical Science, 2023; and Itoh et al., Journal of Luminescence, 2009).", "r²SCAN+U can choose the wrong magnetic order, or give one to a crystal that really has none."], "caution": "Some of these results are doubtful; see the notes after them.", "structure": {"cell": {"a": 7.103, "c": 13.54}, "sites": [["Li", "2c", "1/3", "2/3", 0.25], ["Ga", "2b", 0, 0, 0], ["U", "2d", "2/3", "1/3", 0.25], ["Br", "12i", -0.0029, 0.3562, 0.6328]], "relaxed_in": "r²SCAN+U (U = 1 eV on uranium)", "starting_structure": "a calculated one from the Alexandria database"}, "values": {"refractive_index_at_long_wavelengths": 1.96, "electronic_permittivity": 3.83, "refractive_index_at_589_nm": 2.05, "refractive_index_at_589_nm_by_polarisation": {"across c": 2.04, "along c": 2.05}, "birefringence_at_long_wavelengths": 0.018, "birefringence_at_589_nm": 0.036, "abbe_number": null, "onset_of_direct_absorption_at_1_per_μm_eV": 2.45, "onset_above_band_gap_eV": 0.13, "onset_of_direct_absorption_at_10_per_μm_eV": 3.95, "direct_absorption_at_589_nm_per_μm": 0, "efficiency_of_an_ideal_solar_cell_0.5_μm_thick_by_direct_absorption_percent": 10.5}, "ground_state": {"method": "r²SCAN+U", "program": "dft", "energy_above_hull_meV_per_atom": 99, "magnetic_order": "ferromagnetic", "kind_of_order_is_decided_in_this_method": false}, "notes_on_the_results": {"notes": ["Every transition is moved up by 1.02 eV, which makes the least direct gap 2.36 eV, as in HSE06. The band gap in HSE06 is 2.32 eV, and without a phonon or the flip of a spin nothing is absorbed between the two.", "The transition across r²SCAN+U's least direct gap, at Γ, is weak: its Kane energy 2|p|²/m is 0.07 eV, as a mean over polarisations (0.01 across c and 0.18 along c). That is summed over the 2 transitions within about 0.03 eV of the lowest. The first transition at that point whose mean Kane energy is 1 eV or more lies 2.62 eV higher.", "Some polarisation reaches 1 per μm at 2.42 eV, and at 2.89 eV all of them do, a spread of 0.46 eV. By axis, it is first reached at 2.46 eV across c and 2.43 eV along c. In between, the strongest absorption falls back to 0.59 per μm, at 2.75 eV.", "Up to 9 eV, the mean ε₂, smoothed by 0.1 eV, has peaks of 0.63 at 3.0 eV, 1.2 at 4.1 eV, 3.6 at 5.3 eV and 5.4 at 6.6 eV.", "The mean index rises by 0.0717 from 656 to 486 nm, for an Abbe number of 14.6, which doesn't count, since the crystal absorbs at or near those wavelengths.", "Sunlight (AM1.5G) offers 8.7 mA/cm² above the band gap of 2.32 eV, of which a film 500 nm thick on a mirror, with no reflection at its front, absorbs 5.7. With only the radiative loss of a perfect absorber with that gap, a film's efficiency would be 10.5%.", "The order of its spins splits polarisations that the given structure makes alike, so the spread of the onsets is unsure, and the birefringence may owe something to that order.", "The remaining notes are on the crystal's structure and ground state.", "The magnetic order is undecided, since the lowest states are too close to rank with confidence. The spins lie 7.1 Å or more apart and hardly couple, so they would be paramagnetic at all but the lowest temperatures.", "An order of the f orbitals strains the crystal by up to 0.5% and shifts atoms by up to 0.08 Å, which is averaged out in the structure that is given."]}, "run_times": {"this_property": ["HSE06 single point with band energies, 2 runs (18 atoms, 18 k-points, bands at 8 k-points, spin-polarised): 6.6 to 10 min each on 32 vCPUs (Intel Xeon).", "PBEsol+U single point, 2 runs (18 atoms, 4 k-points, spin-polarised): 20 s to 2.6 min each on 4 vCPUs (Intel Xeon).", "PBEsol+U search for the lowest filling of the orbitals (18 atoms, 4 k-points, spin-polarised, light settings): 4.5 min on 4 vCPUs (Intel Xeon).", "r²SCAN+U single point with independent-particle optics, 2 runs (18 atoms, 75 k-points, spin-polarised): 2.8 min (1 k-point for the optics, 54 empty bands) and 21 min (126 empty bands, k·p interpolation between the k-points) on 16 vCPUs (Intel Xeon).", "Together these used 16 vCPU-hours."]}}